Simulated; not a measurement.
{"formula": "BaCu2V2O8", "space_group": "I-42d", "property": "refractive index and optical absorption", "method": {"name": "r²SCAN by independent particles, moved to HSE06's gap, without excitons, local fields, phonons or spin–orbit coupling", "program": "dft", "known_error": "We have no test on magnets, and in our tests on 54 other crystals with direct gaps over 1.2 eV, it missed the refractive index measured below the gap by 3% on average."}, "notes": ["The onsets share the error of HSE06's gap. In our tests on nine magnetic oxides of copper, HSE06's gap was always wider than the measured one, by 1.4 eV on average.", "The remaining notes are on the crystal's structure and ground state.", "r²SCAN can choose the wrong magnetic order, or give one to a crystal that really has none."], "caution": "Some of these results are doubtful; see the notes after them.", "values": {"refractive_index_at_long_wavelengths": 2.07, "electronic_permittivity": 4.27, "refractive_index_at_589_nm": 2.13, "refractive_index_at_589_nm_by_polarisation": {"across c": 2.12, "along c": 2.13}, "birefringence_at_long_wavelengths": 0.008, "birefringence_at_589_nm": 0.011, "abbe_number": 25, "onset_of_direct_absorption_at_1_per_μm_eV": 3.62, "onset_above_band_gap_eV": 0.01, "onset_of_direct_absorption_at_10_per_μm_eV": 4.01, "direct_absorption_at_589_nm_per_μm": 0, "efficiency_of_an_ideal_solar_cell_0.5_μm_thick_by_direct_absorption_percent": 0.8}, "structure": {"cell": {"a": 12.83, "c": 8.095}, "sites": [["Ba", "4a", 0, 0, 0], ["Ba", "4b", 0, 0, 0.5], ["Cu", "16e", 0.1575, 0.176, 0.2568], ["V", "8d", 0.4481, 0.25, 0.125], ["V", "8d", 0.9016, 0.25, 0.125], ["O", "16e", 0.021, 0.663, 0.0321], ["O", "16e", 0.0244, 0.6594, 0.5245], ["O", "16e", 0.1285, 0.1832, 0.4887], ["O", "16e", 0.1728, 0.6768, 0.269]], "relaxed_in": "r²SCAN", "starting_structure": "a measured one from the Crystallography Open Database"}, "ground_state": {"method": "r²SCAN", "program": "dft", "energy_above_hull_meV_per_atom": 1, "magnetic_order": "antiferromagnetic"}, "notes_on_the_results": {"notes": ["Every transition is moved up by 2.26 eV, which makes the least direct gap 3.62 eV, as in HSE06. That is also its band gap, to within 0.02 eV.", "The transition across r²SCAN's least direct gap, at Γ, is forbidden or nearly so: its Kane energy 2|p|²/m is under 0.01 eV. No transition at that point up to 3.0 eV higher has a mean Kane energy of 1 eV.", "Up to 11 eV, the mean ε₂, smoothed, has peaks of 0.94 at 4.1 eV, 3.9 at 6.0 eV, 6.0 at 7.4 eV and 4.2 at 10.1 eV.", "The shift exceeds the gap that it corrects, so the strength of the absorption near the edge is uncertain. Where that absorption is strong, the index is uncertain too, even at long wavelengths. In a magnet one shift for all transitions is crude, and those within an ion's own shell, which colour many such crystals, are missing.", "The order of its spins splits polarisations that the given structure makes alike, so the spread of the onsets is unsure, and the birefringence may owe something to that order.", "The remaining notes are on the crystal's structure and ground state.", "Without a U, the gap in r²SCAN of a compound with moments on an open d shell can be several times too narrow."]}, "run_times": {"this_property": ["HSE06 single point with band energies (52 atoms, 2×2×2 k-mesh, bands at 3 k-points, spin-polarised): 2.8 min on 32 vCPUs (AMD EPYC).", "r²SCAN single point with independent-particle optics, 2 runs (52 atoms, 81 k-points, spin-polarised): 9.6 min (1 k-point for the optics, 125 empty bands) and 2.0 h (207 empty bands) on 16 vCPUs (AMD EPYC).", "Together these used 36 vCPU-hours."]}}